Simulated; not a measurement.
{"formula": "CaMgGe", "space_group": "Pnma", "property": "infrared spectrum", "method": {"name": "r²SCAN, from the harmonic vibrations at Γ and the Born charges", "program": "dft", "known_error": "In our tests of r²SCAN on 200 measured infrared and Raman lines of 41 crystals, half of the frequencies were within 1.6% and nine in ten within 7%, soft ones worst, but no intensity was compared with a measurement."}, "notes": ["By symmetry, the optical modes are 6Ag + 3B1g + 6B2g + 3B3g, seen in Raman spectra alone; 5B1u + 2B2u + 5B3u, seen in infrared spectra alone; and 3Au, seen in neither.", "The lines are at their harmonic, transverse frequencies. Stability away from Γ wasn't calculated. Intensities are areas, averaged over directions and for a mole of the formula as it's written. A relative one has the largest as 100, and is null where symmetry forbids the line. Brackets give the direction of the field that is absorbed. Only the main shares of the kinetic energy are given. A line with no motion named may still stretch bonds."], "caution": "Some of these results are doubtful; see the notes after them.", "structure": {"cell": {"a": 7.5, "b": 4.439, "c": 8.33}, "sites": [["Ca", "4c", 0.0197, 0.25, 0.1805], ["Mg", "4c", 0.1428, 0.25, 0.5634], ["Ge", "4c", 0.2691, 0.25, 0.8856]], "relaxed_in": "r²SCAN", "starting_structure": "a calculated one from the Materials Project"}, "values": {"infrared_active_lines": 12, "strongest_line_cm-1": null}, "ground_state": {"method": "r²SCAN", "program": "dft", "energy_above_hull_meV_per_atom": 0, "magnetic_order": "none"}, "notes_on_the_results": {"notes": ["In r²SCAN the least direct gap is only 0.28 eV, which is too small for us to rely on the response to a field. So the spectrum's numbers are only as calculated, and none but the number of lines counts as a value.", "The second strongest line, at 159 cm⁻¹, is 93% as strong as the strongest, so a small error could make them change places.", "The Born charges, as means over directions and each element's atoms, are 2.27 for Ca, 1.56 for Mg and −3.84 for Ge.", "The remaining notes are on the crystal's structure and ground state.", "Learned potentials relaxed some other structures of this formula and put them higher, and DFT didn't calculate them, so one may still be lower.", "In r²SCAN, a gap as narrow as this crystal's is often half the real one, or less."]}, "run_times": {"this_property": ["r²SCAN DFPT Γ-point phonons, permittivity and Born charges with their ground state (12 atoms, 144 k-points, further k-points of its own for the field's response): 1.9 min on 16 vCPUs (AMD EPYC)."]}}